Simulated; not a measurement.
{"formula": "Y3Fe5O12", "space_group": "Ia-3d", "property": "a calculation that gave no result", "of": "relaxed structure and ground state", "method": {"name": "rVV10", "program": "VASP 6.6.1", "in_general": "The crystal is relaxed with density functional theory in VASP, a plane-wave PAW code, using rVV10, a nonlocal van der Waals functional, with spin. DFT starts from a learned potential's guess (PET-MAD or PET-OMat) where that lies near the starting structure, and from the starting structure too where the guess goes far. A few collinear magnetic orders are tried wherever a moment survives, and the relaxation keeps the starting symmetry unless such an order lowers it. All this is at 0 K, for perfectly ordered crystals, without zero-point energy, spin–orbit coupling or a Hubbard U. VASP gives the energies, forces and stresses, and our own optimiser moves the atoms and the cell, with the stress corrected for the finite cutoff."}, "notes": ["Its times may leave out other runs that it had begun."], "structure": {"relaxed_in": null, "starting_structure": "a measured one from the Crystallography Open Database", "before_relaxation": {"space_group": "Ia-3d", "cell": {"a": 12.375}, "sites": [["Y", "24c", 0.125, 0, 0.25], ["Fe", "16a", 0, 0, 0], ["Fe", "24d", 0.375, 0, 0.25], ["O", "96h", 0.0269, 0.057, 0.6501]]}}, "notes_on_the_results": {"notes": ["It was stopped before it finished."]}, "run_times": {"this_calculation": ["The learned potential PET-OMat, first guess at the structure, which DFT may not use (80 atoms): 10 s on 4 vCPUs (Intel Xeon).", "VASP, rVV10 single point (80 atoms, 2×2×2 k-mesh, spin-polarised, light settings): 47 min on 32 vCPUs (Intel Xeon).", "The learned potential PET-OMat, finite-difference Hessian to precondition DFT's relaxation (80 atoms): 14 s on 4 vCPUs (AMD EPYC).", "VASP, rVV10 relaxation, unfinished (80 atoms, 3×3×3 k-mesh, spin-polarised): 10 h on 32 vCPUs (AMD EPYC).", "Together these used 345 vCPU-hours."]}}